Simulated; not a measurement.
{"series": "Permittivity and gap: rutile TiO₂ with n times 1 Ga for Ti and 1 Cl for O, in the lowest arrangement found, stress-free", "what_changes": "the share", "about": "These values are gathered from the members' own records, and the series may have further members that aren't given here. A pair of members is compared in the methods that have both. The methods disagree on it if two put it in opposite orders, each by more than any stated margin, and it's otherwise too close to tell if one is within that margin. Signs are counted likewise. A percentage is null where the mean size is within the margin. Agreement between methods doesn't show that they're right.", "quantities": [{"quantity": "1000 over the mean static permittivity", "methods_and_checks": [{"for": ["n = 0"], "about": "DFT in VASP at 0 K, in small ordered cells, from structures that the learned potential PET-MAD proposed. Each functional has its own relaxations. A ferroelectric cell's permittivity is that of one frozen domain. So a dopant or strain that makes it more polar can lower it here, and yet raise it at room temperature, by bringing the Curie point nearer. No such permittivity has a check against measurements. Of the checks against measurements that bear on such cells, r²SCAN+rVV10 passed 1 and missed 2, as the members' records say. Undoped rutile TiO₂ is much too soft here. Its permittivity in r²SCAN+rVV10 is about 270 along a and 440 along c, against a measured 90 and 167 at room temperature, and 115 and 251 at 4 K (Samara and Peercy). So it probably turns polar too readily with strain or dopants. In PBEsol even the stress-free crystal distorts, by its vibration at (½, ½, ¼), which the real one doesn't."}, {"for": ["n = 1 in 16 formula units, Ti₁₅GaO₃₁Cl", "n = 1 in 8 formula units, Ti₇GaO₁₅Cl", "n = 2 in 8 formula units, Ti₆Ga₂O₁₄Cl₂"], "about": "DFT in VASP at 0 K, in small ordered cells, from structures that the learned potential PET-MAD proposed. Each functional has its own relaxations. A ferroelectric cell's permittivity is that of one frozen domain. So a dopant or strain that makes it more polar can lower it here, and yet raise it at room temperature, by bringing the Curie point nearer. No such permittivity has a check against measurements. Of the checks against measurements that bear on such cells, r²SCAN+rVV10 passed 1 and missed 3, as the members' records say. It missed the check of changes with doping and alloying. A doped cell is one arrangement in one shape of cell, either of which can decide the sign of a change. Undoped rutile TiO₂ is much too soft here. Its permittivity in r²SCAN+rVV10 is about 270 along a and 440 along c, against a measured 90 and 167 at room temperature, and 115 and 251 at 4 K (Samara and Peercy). So it probably turns polar too readily with strain or dopants. In PBEsol even the stress-free crystal distorts, by its vibration at (½, ½, ¼), which the real one doesn't."}], "members": [{"member": "n = 0", "note": "Its own record lists a doubt.", "r²SCAN+rVV10": 3.1, "PBEsol": 2.1, "LDA": 4.1}, {"member": "n = 1 in 16 formula units, Ti₁₅GaO₃₁Cl", "note": "By formal charges, its ions' shifts give a polarisation in µC/cm² of 18.3 in r²SCAN+rVV10, 20.5 in PBEsol and 15.4 in the LDA. Its own record lists a doubt.", "r²SCAN+rVV10": 7.0, "PBEsol": 6.4, "LDA": 5.3}, {"member": "n = 1 in 8 formula units, Ti₇GaO₁₅Cl", "note": "By formal charges, its ions' shifts give a polarisation in µC/cm² of 24.1 in r²SCAN+rVV10, 25.9 in PBEsol and 19.9 in the LDA. Its own record lists a doubt.", "r²SCAN+rVV10": 13.4, "PBEsol": 11.7, "LDA": 9.5}, {"member": "n = 2 in 8 formula units, Ti₆Ga₂O₁₄Cl₂", "note": "By formal charges, its ions' shifts give a polarisation in µC/cm² of 23.2 in r²SCAN+rVV10, 23 in PBEsol and 22.7 in the LDA. Its own record lists a doubt.", "r²SCAN+rVV10": 28.6, "PBEsol": 26.2, "LDA": 28.4}], "agreement": {"margin": 0.4, "all methods": {"on_each_member's_sign": {"agree": 4, "disagree": 0}, "on_each_pair's_order": {"agree": 6, "disagree": 0}}, "PBEsol against r²SCAN+rVV10": {"on_each_member's_sign": {"agree": 4, "disagree": 0}, "on_each_pair's_order": {"agree": 6, "disagree": 0}, "mean_difference": -1.43, "mean_absolute_difference_as_percent_of_the_mean_size": 10.9, "mean_absolute_difference_in_changes_between_members_as_percent_of_their_mean_size": 7.4}, "LDA against r²SCAN+rVV10": {"on_each_member's_sign": {"agree": 4, "disagree": 0}, "on_each_pair's_order": {"agree": 6, "disagree": 0}, "mean_difference": -1.2, "mean_absolute_difference_as_percent_of_the_mean_size": 13.1, "mean_absolute_difference_in_changes_between_members_as_percent_of_their_mean_size": 19.5}}}, {"quantity": "the permittivity between fields of ±1 MV/cm along the most polarisable axis", "methods_and_checks": [{"for": ["n = 0"], "about": "DFT in VASP at 0 K, in small ordered cells, from structures that the learned potential PET-MAD proposed. Each functional has its own relaxations. Of the checks against measurements that bear on such cells, r²SCAN+rVV10 passed none and missed 1, as the members' records say."}, {"for": ["n = 1 in 16 formula units, Ti₁₅GaO₃₁Cl", "n = 1 in 8 formula units, Ti₇GaO₁₅Cl", "n = 2 in 8 formula units, Ti₆Ga₂O₁₄Cl₂"], "about": "DFT in VASP at 0 K, in small ordered cells, from structures that the learned potential PET-MAD proposed. Each functional has its own relaxations. Of the checks against measurements that bear on such cells, r²SCAN+rVV10 passed none and missed 1, as the members' records say. A doped cell is one arrangement in one shape of cell, either of which can decide the sign of a change."}], "members": [{"member": "n = 0", "note": "Its own record lists a doubt.", "r²SCAN+rVV10": 304.0, "PBEsol": 415.0, "LDA": 272.0}, {"member": "n = 1 in 16 formula units, Ti₁₅GaO₃₁Cl", "note": "Its own record lists a doubt.", "r²SCAN+rVV10": 207.0, "PBEsol": 227.0, "LDA": 262.0}, {"member": "n = 1 in 8 formula units, Ti₇GaO₁₅Cl", "note": "Its own record lists a doubt.", "r²SCAN+rVV10": 64.7, "PBEsol": 71.9, "LDA": 81.4}, {"member": "n = 2 in 8 formula units, Ti₆Ga₂O₁₄Cl₂", "note": "Its own record lists a doubt.", "r²SCAN+rVV10": 43.6, "PBEsol": 44.7, "LDA": 43.1}], "agreement": {"margin": 8.2, "all methods": {"on_each_member's_sign": {"agree": 4, "disagree": 0}, "on_each_pair's_order": {"agree": 6, "disagree": 0}}, "PBEsol against r²SCAN+rVV10": {"on_each_member's_sign": {"agree": 4, "disagree": 0}, "on_each_pair's_order": {"agree": 6, "disagree": 0}, "mean_difference": 34.8, "mean_absolute_difference_as_percent_of_the_mean_size": 22.5, "mean_absolute_difference_in_changes_between_members_as_percent_of_their_mean_size": 37.1}, "LDA against r²SCAN+rVV10": {"on_each_member's_sign": {"agree": 4, "disagree": 0}, "on_each_pair's_order": {"agree": 6, "disagree": 0}, "mean_difference": 9.8, "mean_absolute_difference_as_percent_of_the_mean_size": 16.8, "mean_absolute_difference_in_changes_between_members_as_percent_of_their_mean_size": 30.1}}}, {"quantity": "the gap, in eV", "methods_and_checks": [{"for": ["n = 0"], "about": "DFT in VASP at 0 K, in small ordered cells, from structures that the learned potential PET-MAD proposed. Each functional has its own relaxations, but for the hybrids and any G₀W₀, which are on the r²SCAN+rVV10 structures. Of the checks against measurements that bear on such cells, HSE06 passed 1 and missed none, as the members' records say."}, {"for": ["n = 1 in 16 formula units, Ti₁₅GaO₃₁Cl", "n = 1 in 8 formula units, Ti₇GaO₁₅Cl", "n = 2 in 8 formula units, Ti₆Ga₂O₁₄Cl₂"], "about": "DFT in VASP at 0 K, in small ordered cells, from structures that the learned potential PET-MAD proposed. Each functional has its own relaxations, but for the hybrids and any G₀W₀, which are on the r²SCAN+rVV10 structures. Of the checks against measurements that bear on such cells, HSE06 passed 1 and missed none, as the members' records say. A doped cell is one arrangement in one shape of cell, either of which can decide the sign of a change."}], "members": [{"member": "n = 0", "note": "Its own record lists a doubt.", "r²SCAN+rVV10": 2.21, "PBEsol": 1.87, "LDA": 1.84, "HSE06": 3.4, "dielectric-dependent hybrid": 3.0, "G₀W₀": 3.56}, {"member": "n = 1 in 16 formula units, Ti₁₅GaO₃₁Cl", "note": "Its own record lists a doubt.", "r²SCAN+rVV10": 2.33, "PBEsol": 1.97, "LDA": 1.91, "HSE06": 3.52, "dielectric-dependent hybrid": 3.22}, {"member": "n = 1 in 8 formula units, Ti₇GaO₁₅Cl", "note": "Its own record lists a doubt.", "r²SCAN+rVV10": 2.5, "PBEsol": 2.16, "LDA": 1.99, "HSE06": 3.68, "dielectric-dependent hybrid": 3.49}, {"member": "n = 2 in 8 formula units, Ti₆Ga₂O₁₄Cl₂", "note": "Its own record lists a doubt.", "r²SCAN+rVV10": 2.69, "PBEsol": 2.3, "LDA": 2.21, "HSE06": 3.88, "dielectric-dependent hybrid": 3.87}], "agreement": {"margin": 0.02, "all methods": {"on_each_member's_sign": {"agree": 4, "disagree": 0}, "on_each_pair's_order": {"agree": 6, "disagree": 0}}, "PBEsol against r²SCAN+rVV10": {"on_each_member's_sign": {"agree": 4, "disagree": 0}, "on_each_pair's_order": {"agree": 6, "disagree": 0}, "mean_difference": -0.357, "mean_absolute_difference_as_percent_of_the_mean_size": 14.7, "mean_absolute_difference_in_changes_between_members_as_percent_of_their_mean_size": 10.6}, "LDA against r²SCAN+rVV10": {"on_each_member's_sign": {"agree": 4, "disagree": 0}, "on_each_pair's_order": {"agree": 6, "disagree": 0}, "mean_difference": -0.445, "mean_absolute_difference_as_percent_of_the_mean_size": 18.3, "mean_absolute_difference_in_changes_between_members_as_percent_of_their_mean_size": 29.8}, "HSE06 against r²SCAN+rVV10": {"on_each_member's_sign": {"agree": 4, "disagree": 0}, "on_each_pair's_order": {"agree": 6, "disagree": 0}, "mean_difference": 1.19, "mean_absolute_difference_as_percent_of_the_mean_size": 48.8, "mean_absolute_difference_in_changes_between_members_as_percent_of_their_mean_size": 1.9}, "dielectric-dependent hybrid against r²SCAN+rVV10": {"on_each_member's_sign": {"agree": 4, "disagree": 0}, "on_each_pair's_order": {"agree": 6, "disagree": 0}, "mean_difference": 0.963, "mean_absolute_difference_as_percent_of_the_mean_size": 39.6, "mean_absolute_difference_in_changes_between_members_as_percent_of_their_mean_size": 78.9}}}]}